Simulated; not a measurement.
{"formula": "WCo2Ru", "space_group": "P4/mmm", "property": "magnetic moments under pressure", "method": {"name": "r²SCAN, from cells of slightly less and more volume with the shape and atoms relaxed, at 0 K", "program": "dft", "known_error": "In our tests of r²SCAN on three strongly magnetic metals, the net moment's fall with pressure was within 12% of the measured one in two of them, but three times too small in YFe₂, and in 29 crystals whose d ln m/d ln V was 1 or more, another meta-GGA found no magnetic order in half, and typically differed by a factor of two in the rest."}, "notes": ["The values leave out spin–orbit coupling.", "The remaining notes are on the crystal's structure and ground state.", "r²SCAN puts the magnetic metals Cr, Fe and Co too low in energy beside many of their compounds, so one that has been made can seem unstable, most of all where that element is among its competing phases.", "r²SCAN can give a metal moments that are too large, or that the real one lacks, and can choose the wrong order."], "structure": {"cell": {"a": 3.682, "c": 3.68}, "sites": [["W", "1a", 0, 0, 0], ["Co", "2e", 0, 0.5, 0.5], ["Ru", "1c", 0.5, 0.5, 0]], "relaxed_in": "r²SCAN", "starting_structure": "a calculated one from the Alexandria database"}, "values": {"log_moment_slope_with_log_volume": 5.19, "hydrostatic_bulk_modulus_GPa": 243}, "ground_state": {"method": "r²SCAN", "program": "dft", "energy_above_hull_meV_per_atom": 114, "magnetic_order": "antiferromagnetic"}, "notes_on_the_results": {"notes": ["With 2% less and more volume (steps of 0.02 in ln V), and the shape and atoms relaxed, in the same magnetic order, the pressure changes by +5.12 and −4.59 GPa, which is a bulk modulus of 243 GPa. Each 1% of volume changes a by 0.36% and c by 0.29%.", "The integral of the spin density's size, which is 0.63 μB per atom, changes by −10.71% when squeezed and by +10.07% when stretched, so d ln m/d ln V is 5.19."]}, "run_times": {"this_property": ["r²SCAN relaxation in a fixed cell, 5 runs (4 atoms, 4,056 k-points, spin-polarised, 1 step): 14 to 35 s each on 16 vCPUs, summing to 1.9 min."]}}